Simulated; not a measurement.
{"film": "amorphous In–Ga–Zn oxide (In:Ga:Zn = 2:1:2)", "defect": "two H in an oxygen vacancy", "method": "Plane-wave PAW DFT in VASP 6.6.1, with the potentials In_d, Ga_d_GW, Zn, O and H, at 450 eV, in a periodic amorphous cell of about 72 metal atoms, made self-consistent at the one k-point (¼, ¼, ¼). Each run begins with a rough one in PBEsol, which in a charged cell gives a BRMIX warning, as it starts from neutral atoms. Every run is a single point at a structure that r²SCAN relaxed in our DFT code, in a cell that a learned potential had quenched. A defect's structure is a minimum from a search about one site. It needn't be the lowest there, nor its charge the stable one. The cell has one defect for about 100 O, and a uniform background cancels any charge. Its O are matched to the perfect film's by the least movement, which also names any vacant site, and a distance from the defect is from the nearest of that site and its H. r²SCAN and LAK are meta-GGAs, and HSE06 is a screened hybrid. A quadrupole coupling, as NMR sees it, is C_Q = eQV_zz/h, where V_zz is the largest principal value in size of the electric field gradient at the nucleus, with the atoms at rest and no spin. η is that tensor's asymmetry, from 0 to 1, and near 1 the sign of C_Q means little. Q is 2.85783 for ²H, −25.58 for ¹⁷O, 772 for ¹¹⁵In, 107 for ⁷¹Ga and 122 for ⁶⁷Zn, in mb (Pyykkö, Mol. Phys. 116, 1328, 2018), the last good to 8%. The cores are frozen, so their polarisation is left out. The atoms described are any H, any hydroxyl's O, the nearest metal to any H on metal and, where electrons are trapped, the nearby metal or pair of metals whose spheres gain most s electrons in r²SCAN. Beside an H, those must also match the metals that hold the electrons in our DFT code. If that leaves no O or no metal, the most changed one is added, which is that within 4 Å whose 1s level the defect moves most, up or down. In, Ga and Zn count as bonded to O within 2.65, 2.35 and 2.5 Å, and to H within 2.45, 2.2 and 2.25, and H to O within 1.3.", "film's_making": "The film is modelled by 7 cubic, periodic and stoichiometric cells of 161 atoms, with no surface and no hydrogen of their own. A learned potential cooled each from a melt, at 10 K/ps from 1,900 to 700 K, at no pressure. 1 more of this film's cells was dropped for beginning to crystallise. r²SCAN relaxed the cells to zero pressure, though a cube keeps a shear stress of about 1 GPa, and aged them: it put a vacancy (neutral, and +2) or a proton at each O, or a hydride beside each metal atom, relaxed, undid that and relaxed again, and kept any form that was over 0.04 eV lower with no O–O or metal–metal bond. A wider search can still find lower ones. A sputtered or ALD film isn't made so, and its structure may differ.", "known_errors": "Against PySCF's r²SCAN with all electrons in 11 small molecules, the gradients at In, Ga and Zn were on average 10 to 12% too small with the usual potentials, and 2 to 4% with semicore ones, which free the next s and p shells. With either they were about 4% too small at O, and 3% too large at H. In four cells of amorphous InGaZnO₄, semicore potentials raised In's by 10%, Ga's by 9% and Zn's by 4%. No value here is corrected for that. In five defects' cells with the usual potentials, a cutoff of 600 eV or four k-points moved an element's in r²SCAN by under 1% on average. No larger cell was tried, and no second code has repeated a film.", "lab_check": "Against seven measured couplings of Zn, Ga and O in crystalline oxides and hydroxides, r²SCAN's median miss was 20%, which misses our bar of 15%, LAK's 20% and HSE06's 18%. r²SCAN's were 20 to 26% too small at three Ga, 43% at the one Zn, and up to 17% too large at three O. With semicore potentials, which we tried afterwards, its median miss was 18%. We found none at In or H, or in a film.", "series": "Quadrupole couplings: pairs of H in oxygen vacancies in amorphous In–Ga–Zn oxide (In:Ga:Zn = 2:1:2)", "cell": {"name": "cell 4, site 117", "atoms_with_no_defect": "In28 Ga14 Zn28 O91", "side_Å": 12.72, "film's_density_g/cm³": 6.03}, "charge": "+2", "hydrogen_is": "one H on metal and a hydroxyl", "metals_about_the_vacant_site_in_the_perfect_film": "In2Zn2", "atoms_within_4_Å_of_the_defect_or_described_below,_by_their_numbers_in_this_cell,_xyz_in_Å": "the vacant site: -0.06 -0.18 0.67; H 160: 0.00 0.00 0.00; H 161: 2.09 1.12 -0.91; O 155: 2.65 0.31 -0.71; O 115: 1.20 2.06 -1.86; In 18: -0.46 0.65 -1.75; In 26: 1.20 -1.56 -0.41; In 23: 3.07 2.27 -2.91; O 153: 2.11 -1.36 1.44; O 144: 0.07 -1.35 -2.25; Zn 49: 1.29 -0.34 2.99; In 4: 3.74 0.14 1.08; Zn 69: 3.76 -0.78 -2.20; O 87: -2.54 -0.37 -1.42; Zn 47: -2.11 -0.98 2.65; O 111: -0.32 -0.99 3.64; O 121: 4.10 3.39 -1.49; O 149: -2.46 -2.32 1.33; O 78: 4.42 0.73 -3.26; Zn 43: 0.70 3.90 -2.44; O 154: -2.71 0.80 2.78; O 109: 0.21 -3.50 -0.50; O 90: -0.80 3.33 0.92; O 81: -1.85 2.18 -2.09; O 114: 2.93 3.49 1.60; O 131: 2.78 -2.33 -1.57; O 112: 5.20 -0.86 -0.58; O 79: 2.63 0.99 2.96; In 0: 1.10 4.18 0.98; O 99: 5.34 1.63 1.01; In 2: 4.68 3.60 0.46; O 75: -0.06 0.89 -4.16; Zn 61: -1.63 -3.75 0.35; Zn 42: -2.05 3.31 -0.50; O 100: 1.35 4.99 -0.98", "about_this_form": ["This form is a minimum in r²SCAN, but not in HSE06. Relaxing it in HSE06 in our DFT code led to another structure, with a move of 0.6 Å. All values here, HSE06's included, are at r²SCAN's structure."], "nuclei": [{"nucleus": "²H of atom 160", "is": "an H on metal", "neighbours_(and_how_many_O_each_metal_has)": "In at 1.92 Å (5 O), In at 2.01 Å (5 O); nearest O at 2.63 and 2.76 Å", "C_Q_MHz": {"r²SCAN": 0.029, "LAK": 0.031, "HSE06": 0.031}, "η": {"r²SCAN": 0.99, "LAK": 0.98, "HSE06": 0.97}}, {"nucleus": "²H of atom 161", "is": "a hydroxyl's H", "neighbours_(and_how_many_O_each_metal_has)": "nearest O at 1.003 and 1.61 Å; its O has In at 2.10 Å (6 O), Zn at 2.15 Å (5 O), In at 2.38 Å (5 O)", "C_Q_MHz": {"r²SCAN": 0.183, "LAK": 0.18, "HSE06": 0.183}, "η": {"r²SCAN": 0.01, "LAK": 0.02, "HSE06": 0.01}}, {"nucleus": "¹⁷O of atom 155", "is": "a hydroxyl's O", "neighbours_(and_how_many_O_each_metal_has)": "In at 2.10 Å (6 O), Zn at 2.15 Å (5 O), In at 2.38 Å (5 O); H at 1.003 Å", "from_the_defect_Å": 1.0, "in_the_perfect_film": "Zn at 2.10 Å (6 O), In at 2.11 Å (6 O), In at 2.20 Å (5 O), In at 2.28 Å (6 O)", "moved_from_there_Å": 0.15, "in_the_perfect_film_in_r²SCAN": {"C_Q_MHz": 3.75, "η": 0.6}, "C_Q_MHz": {"r²SCAN": 4.3, "LAK": -4.33, "HSE06": 4.36}, "η": {"r²SCAN": 0.95, "LAK": 1.0, "HSE06": 0.96}}, {"nucleus": "¹¹⁵In of atom 18", "is": "the nearest metal to an H on metal", "neighbours": "O at 2.10, 2.13, 2.18, 2.34 and 2.46 Å; H at 1.92 Å; nearest metal In at 3.07 Å", "from_the_defect_Å": 1.92, "in_the_perfect_film": "O at 2.11, 2.11, 2.13, 2.14 and 2.38 Å; nearest metal In at 3.03 Å", "moved_from_there_Å": 0.57, "in_the_perfect_film_in_r²SCAN": {"C_Q_MHz": -210, "η": 0.72}, "C_Q_MHz": {"r²SCAN": -215, "LAK": -214, "HSE06": -226}, "η": {"r²SCAN": 0.53, "LAK": 0.53, "HSE06": 0.56}}], "other_atoms_within_4_Å": {"columns": "the atom (and its neighbours), its distance from the defect in Å, C_Q in MHz in the perfect film in r²SCAN, the same here in r²SCAN, LAK and HSE06, and η here in r²SCAN", "rows": ["O 115 (In2Zn) 1.61 4.29 4.13 3.76 4.37 0.86", "In 26 (5 O and 1 H, was 6 O) 2.01 147 198 197 208 0.69", "In 23 (5 O) 2.51 257 206 205 215 0.71", "O 153 (In3Zn) 2.59 1.64 1.34 1.15 1.49 0.78", "O 144 (In3Ga) 2.63 3.03 2.86 2.69 3.03 0.69", "Zn 49 (4 O) 2.69 -24.9 -36.9 -37.0 -38.8 0.94", "In 4 (6 O) 2.76 337 316 312 328 0.88", "Zn 69 (5 O, was 6 O) 2.84 -26.3 -30.0 -30.7 -30.9 0.84", "O 87 (InGa2) 2.93 3.07 3.11 2.89 3.32 0.87", "Zn 47 (4 O) 2.96 14.3 25.7 26.3 26.5 0.84", "O 111 (In2Zn2) 3.09 2.29 2.30 2.16 2.40 0.47", "O 121 (In3) 3.09 3.59 4.15 -3.71 4.48 0.98", "O 149 (Zn3) 3.29 3.79 4.91 4.55 5.07 0.38", "O 78 (InZn3) 3.33 -3.91 -3.06 -2.81 -3.26 0.80", "Zn 43 (4 O) 3.47 -24.6 -26.9 -27.1 -28.3 0.91", "O 154 (InGaZn) 3.52 4.58 4.18 3.86 4.35 0.30", "O 109 (In2GaZn) 3.53 0.88 -0.73 0.65 -0.85 0.99", "O 90 (InZn2) 3.54 4.16 4.49 4.14 4.68 0.81", "O 81 (In2GaZn) 3.54 1.30 -1.56 -1.55 -1.58 0.65", "O 114 (In2Zn) 3.56 5.87 5.79 5.37 6.05 0.43", "O 131 (InGaZn) 3.58 4.25 4.80 4.47 5.02 0.48", "O 112 (InGaZn2) 3.71 -3.88 -3.61 -3.45 -3.81 0.60", "O 79 (InZn3) 3.73 -2.79 -1.88 1.72 -1.90 0.95", "In 0 (5 O) 3.73 251 233 229 247 0.95", "O 99 (In2Zn2) 3.81 -1.83 -1.15 -1.12 -1.12 0.15", "In 2 (5 O) 3.84 -126 116 115 124 0.61", "O 75 (In3Zn, was In2Zn) 3.90 -5.37 5.83 5.48 6.11 0.63", "Zn 61 (5 O) 3.92 20.1 24.6 25.2 25.0 0.51", "Zn 42 (4 O) 3.92 22.0 21.1 21.4 21.6 0.13", "O 100 (In3Zn) 3.95 -1.74 -1.42 -1.33 -1.55 0.87"]}, "run_times": ["r²SCAN ground state, with core levels and field gradients, in VASP, 2 runs (161 to 162 atoms): 532 to 863 s each on 16 vCPUs (Intel Xeon).", "LAK ground state, with core levels and field gradients, in VASP (162 atoms): 984 s on 16 vCPUs (AMD EPYC).", "HSE06 ground state, with core levels and field gradients, in VASP (162 atoms): 2,855 s on 16 vCPUs (Intel Xeon)."]}